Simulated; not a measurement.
{"formula": "C9H10N4S2", "space_group": "P-1", "property": "point defect", "of": {"defect": "N vacancy", "site": ["N", "2i", 0.3879, 0.2851, 0.8668]}, "method": {"name": "DD-RSH-CAM supercell at one k-point, with the atoms held where r²SCAN+rVV10 left them after a search in PBEsol, and corrected for its size", "program": "VASP 6.6.1, with our DFT code for the band gap and the permittivities, and pydefect 0.10.1 for the correction", "known_error": "Seven anion vacancies' levels were 0.2 eV from measured ones on average."}, "notes": ["VASP then ran DD-RSH-CAM on four of the defect's structures and on the perfect cell, with the atoms held. Those are the states that were stable in r²SCAN or might become so, and the hybrid hasn't tested any other charge. The valence-band top is the perfect cell's highest level, moved by r²SCAN's step from its k-point to the true top, and the gap of 5.9 eV is DD-RSH-CAM's by our DFT code. DD-RSH-CAM's share of exact exchange falls from 100% at short range to 34% at long range, which is the inverse of the crystal's electronic permittivity, and is half way between at 0.4 Å.", "Only the nearest neighbours are listed, so longer bonds may be left out.", "The remaining notes are on the crystal's structure and ground state.", "In a crystal of molecules, the gap in r²SCAN+rVV10 was typically 35 to 45% narrower than by G₀W₀ in our tests."], "caution": "Some of these results are doubtful; see the notes after them.", "values": {"host_band_gap_eV": 5.89, "stable_charges": [1, 0, -1], "transition_levels": [{"charges": "+1/0", "above_valence_band_eV": 1.72, "below_conduction_band_eV": 4.17}, {"charges": "0/-1", "above_valence_band_eV": 2.4, "below_conduction_band_eV": 3.49}]}, "structure": {"cell": {"a": 6.81, "b": 9.19, "c": 9.471, "alpha": 68.49, "beta": 72.32, "gamma": 73.67}, "sites": [["C", "2i", 0.0264, 0.176, 0.4811], ["C", "2i", 0.0875, 0.7186, 0.4414], ["C", "2i", 0.1881, 0.3624, 0.0768], ["C", "2i", 0.205, 0.0777, 0.0789], ["C", "2i", 0.2578, 0.2393, 0.0133], ["C", "2i", 0.2644, 0.1551, 0.607], ["C", "2i", 0.2729, 0.6456, 0.9447], ["C", "2i", 0.3871, 0.7151, 0.8038], ["C", "2i", 0.3945, 0.4344, 0.8433], ["H", "2i", 0.0308, 0.856, 0.5962], ["H", "2i", 0.0883, 0.3717, 0.1871], ["H", "2i", 0.0948, 0.063, 0.1918], ["H", "2i", 0.1328, 0.0578, 0.0004], ["H", "2i", 0.1859, 0.6993, 0.035], ["H", "2i", 0.2437, 0.6504, 0.4458], ["H", "2i", 0.3441, -0.0162, 0.0932], ["H", "2i", 0.4147, 0.8356, 0.7585], ["H", "2i", 0.4626, 0.1632, 0.7251], ["H", "2i", 0.4306, 0.958, 0.4016], ["N", "2i", 0.2241, 0.1044, 0.5072], ["N", "2i", 0.2768, 0.4875, 0.9667], ["N", "2i", 0.3879, 0.2851, 0.8668], ["N", "2i", 0.4437, 0.1064, 0.6566], ["S", "2i", 0.0573, 0.2968, 0.6726], ["S", "2i", 0.5057, 0.5845, 0.6939]], "relaxed_in": "r²SCAN+rVV10", "starting_structure": "a measured one from the Crystallography Open Database"}, "ground_state": {"method": "r²SCAN+rVV10", "program": "our DFT code", "energy_above_hull_meV_per_atom": 216, "magnetic_order": "none"}, "notes_on_the_results": {"notes": ["Charges from +3 to −3 were calculated, in a supercell of 100 atoms whose images lie 9.8 Å apart. There, at one mean-value k-point, away from Γ, VASP relaxed 22 defect structures with PBEsol, and then, with r²SCAN+rVV10, the best at each charge that the defect held. A relaxation stops, often at its first step in the second functional, once it is predicted to gain under 4 meV more in the first or 8 meV in the second, and that gain is counted. One that runs out of steps may have up to 50 meV left. The size correction (after Kumagai and Oba) uses a static permittivity of 3.4 to 3.9 by axis. Of two sites it is on the one that is lowest at a charge of +1, by 0.16 eV in PBEsol. Its other charges were started only there, and on another site its levels may differ. Of the four sites that N has, only three were calculated.", "As the Fermi level rises through the gap, the defect's charge goes from +1 to 0, then −1. (+1/0) lies 1.72 eV above the valence-band top and 4.17 eV below the conduction-band bottom. (0/−1) lies 2.40 eV above the valence-band top and 3.49 eV below the conduction-band bottom.", "Counting from the valence-band top, the study from r²SCAN+rVV10's energies, in HSE06's gap of 4.2 eV, has (+1/0) at 0.84 eV; (0/−1) at 1.32 eV. That puts (+1/0) 3.36 eV and (0/−1) 2.88 eV below HSE06's conduction-band bottom.", "At a charge of +1, its 2 nearest C (at first 1.32 to 1.39 Å away) move about 0.45 Å outwards. At a charge of 0, with one unpaired electron and 71% of the atoms' spin on two C, its 2 nearest C (at first 1.32 to 1.39 Å away) move about 0.2 Å outwards. At a charge of −1, one H atom nearby moves 1.4 Å towards the site, and then has 1 C at 1.09 Å, while 2 other H atoms move 0.9 to 1.0 Å.", "At a charge of −2, DD-RSH-CAM leaves a force of 1.7 eV/Å, net of any in the perfect cell, on an atom of a localised state that misses being stable by 0.20 eV, so that state might gain up to some tenths of an eV by relaxing.", "It didn't settle on every site, so a lower one may have been missed."]}, "run_times": {"this_property": ["Our DFT code, r²SCAN DFPT permittivity and Born charges with their ground state (50 atoms, 24 k-points, further k-points of its own for the field's response): 67 s on 16 vCPUs (Intel Xeon).", "Our DFT code, RPA@r²SCAN dielectric matrix at one q-point with its ground state (50 atoms, 2 k-points, 2,151 empty bands, 100 eV screening cutoff): 3.9 min on 16 vCPUs (Intel Xeon).", "Our DFT code, DD-RSH-CAM single point (50 atoms, 12 k-points): 2.6 min on 16 vCPUs (Intel Xeon).", "Our DFT code, DD-RSH-CAM's screened stand-in single point with band energies (50 atoms, 12 k-points, bands at 3 k-points): 5.9 min on 16 vCPUs (Intel Xeon).", "Our DFT code, r²SCAN single point, 2 runs (50 atoms): 9 s (24 k-points) and 13 s (80 k-points) on 16 vCPUs (AMD EPYC).", "Our DFT code, r²SCAN single point with band energies, 4 runs (50 atoms): from 9 s (45 k-points, bands at 4 k-points) to 25 s (24 k-points, bands at 93 k-points) on 16 vCPUs (AMD EPYC), summing to 61 s.", "Our DFT code, HSE06 single point with band energies (50 atoms, 12 k-points, bands at 3 k-points): 2.4 min on 16 vCPUs (AMD EPYC).", "Our DFT code, r²SCAN DFPT Γ-point phonons, permittivity and Born charges with their ground state (50 atoms, 24 k-points, further k-points of its own for the field's response): 99 s on 16 vCPUs (AMD EPYC).", "pydefect, finite-size charge corrections, 29 runs: 2 to 3 s each on 4 vCPUs, summing to 63 s.", "Its runs, timed or not, include those on the perfect crystal, and the semilocal search for the defect's structures."]}}